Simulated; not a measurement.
{"formula": "Na6PdCl8", "space_group": "Fm-3m", "property": "orbital make-up of the electronic states", "method": {"name": "r²SCAN, with Löwdin's projections of the states", "program": "our DFT code", "known_error": "In our tests on 61 crystals, our DFT code and VASP agreed within 0.05 eV on a centre and 1 point on a share nine times in ten, but another choice of orbitals often changes a share by 10 to 60% of itself, and typically moves a centre by 0.1 eV, or by 0.3 for an early metal's d and 0.7 for a metal's p."}, "notes": ["Our DFT code projects the states on free atoms' orbitals, made orthogonal by Löwdin's method, and our own script averages over energy, so counts and shares are approximate.", "A shell's centre is the mean energy of the middle 80% of its filled states, over all its element's atoms, and its marks are the means around their 10% and 90% points. Its count includes its share of the bonds, so a formally empty shell has one too.", "Energies are from the valence-band top, and states are counted down to −12 eV, or −17 for Cl 3p. A shell may have gaps between its marks, so its centre is a mean and needn't be a level. Weight in a distant band can pull a mark far out, and the centre too.", "The shares of the highest filled and the lowest empty state are means over any states that are degenerate with them. Those within 0.3 eV can differ, since a flatter band nearby can outweigh that state.", "The rest of the states lies in shells that aren't named, such as most elements' outer s, or in no orbital, as between the atoms. Most metals' empty p shells aren't projected on, so their neighbours' counts and shares take in part of that weight.", "The remaining notes are on the crystal's structure and ground state.", "r²SCAN can choose the wrong magnetic order, or give one to a crystal that really has none."], "caution": "The crystal's structure or ground state is in some doubt; see the notes after the results.", "structure": {"cell": {"a": 11.149}, "sites": [["Na", "24d", 0, 0.25, 0.25], ["Pd", "4a", 0, 0, 0], ["Cl", "8c", 0.25, 0.25, 0.25], ["Cl", "24e", 0.2296, 0, 0]], "relaxed_in": "r²SCAN", "starting_structure": "a calculated one from the Alexandria database"}, "values": {"filled_shells": {"Pd 4d": {"electrons_per_atom": 8.6, "centre_eV": -2.25, "lower_mark_eV": -4.2, "upper_mark_eV": -0.7}, "Cl 3p": {"electrons_per_atom": 5.7, "centre_eV": -2.44, "lower_mark_eV": -3.6, "upper_mark_eV": -1.5}}, "shares_within_0.3_eV_of_the_valence_band_top_percent": {"Cl 3p": 61, "Pd 4d": 36, "the rest": 3}, "shares_within_0.3_eV_of_the_conduction_band_bottom_percent": {"Pd 4d": 60, "Cl 3p": 36, "the rest": 4}, "shares_of_the_highest_filled_state_percent": {"Cl 3p": 63, "Pd 4d": 35, "the rest": 2}, "shares_of_the_lowest_empty_state_percent": {"Pd 4d": 61, "Cl 3p": 33, "the rest": 5}}, "ground_state": {"method": "r²SCAN", "program": "our DFT code", "energy_above_hull_meV_per_atom": 15, "magnetic_order": "antiferromagnetic"}, "notes_on_the_results": {"notes": ["The remaining notes are on the crystal's structure and ground state.", "Without a U, the gap in r²SCAN of a compound with moments on an open d shell can be several times too narrow."]}, "run_times": {"this_property": ["Our DFT code, r²SCAN single point with density of states (30 atoms, 48 k-points, 245-point k-mesh for the density of states, spin-polarised): 22 s on 16 vCPUs (AMD EPYC)."]}}